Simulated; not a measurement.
{"formula": "Ba5Sn3", "space_group": "I4/mcm", "property": "plasma frequency and Fermi velocity", "method": {"name": "r²SCAN", "program": "The DFT code and BoltzTraP2 26.3.1", "known_error": "In our tests on 28 metals, its plasma frequencies missed the measured ones by 13% in the median and were mostly too high, most of all in the magnets Fe and FeSn, at 1.7 and 2.6 times the measured."}, "notes": ["BoltzTraP2 interpolated the bands from 84 irreducible k-points. The sums over the Fermi surface are at 300 K, without spin–orbit coupling. The plasma frequency is Drude's, unscreened. All electrons are taken to have one mean free path λ, which isn't calculated. Correlations that make electrons heavier are left out."], "caution": "Some of these results are doubtful; see the notes after them.", "structure": {"cell": {"a": 9.07, "c": 17.177}, "sites": [["Ba", "4c", 0, 0, 0], ["Ba", "16l", 0.1806, 0.6806, 0.1412], ["Sn", "4a", 0, 0, 0.25], ["Sn", "8h", 0.3857, 0.8857, 0]], "relaxed_in": "r²SCAN", "starting_structure": "a calculated one from the Materials Project"}, "values": {"plasma_frequency_eV": 0.8, "rms_fermi_velocity_1e5_m_per_s": 2.33, "resistivity_times_mean_free_path_1e-16_ohm_m2": 192, "lowest_plasma_frequency_eV": 0.53, "highest_plasma_frequency_eV": 0.91, "resistivity_times_mean_free_path_along_best_axis_1e-16_ohm_m2": 153, "resistivity_times_mean_free_path_along_worst_axis_1e-16_ohm_m2": 394}, "ground_state": {"method": "r²SCAN", "program": "dft", "energy_above_hull_meV_per_atom": 16, "magnetic_order": "none"}, "notes_on_the_results": {"notes": ["The plasma frequency is 0.91 eV in the ab plane and 0.53 along c, with a root mean square of 0.80. On their own k-mesh, these sums have 0.20 states per eV and atom at the Fermi level.", "The resistivity times λ is 153 × 10⁻¹⁶ Ω m² in the ab plane and 394 along c, with a harmonic mean of 192.", "In this method it has few carriers, whose number rests on a slight overlap of the bands, so these figures are only rough."]}, "run_times": {"this_property": ["r²SCAN single point with band energies, 5 runs (16 atoms, 75 k-points): from 11 s (bands at 18 k-points) to 56 s (bands at 320 k-points) on 16 vCPUs, summing to 3.1 min.", "BoltzTraP2, band interpolation and Boltzmann transport, 3 runs (16 atoms): from 3 s (6 bands, 18 irreducible k-points) to 3 s (7 bands, 84 irreducible k-points) on 4 vCPUs (AMD EPYC), summing to 9 s.", "Together these used 50 vCPU-minutes."]}}